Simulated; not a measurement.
{"formula": "K2HgZn3F12", "space_group": "C2/m", "property": "Bader charges", "method": {"name": "r²SCAN, with Bader's analysis of the density", "program": "our DFT code", "known_error": "In our tests on over 100 crystals, our DFT code's and VASP's mean charges of an element differed by 0.01 e in the median, and by about 0.3 e at most, in perchlorates, where our DFT code's match a calculation with all the electrons."}, "notes": ["Sites are numbered by element in the order of the structure's list, and are given only where an element's atoms differ by 0.05 e or more.", "A Bader charge is not an oxidation state: in a salt it's usually smaller, and in an alloy it also counts how the atoms share the space.", "Our own script averages the atoms' charges, and gives any maximum of the density on a bond between two like atoms of a non-metal or metalloid to those atoms.", "Electrons between the atoms, as in an electride, count as an atom's unless the density has a maximum there.", "The values leave out spin–orbit coupling.", "The remaining notes are on the crystal's structure and ground state.", "Without a U, r²SCAN can turn an insulating oxide or halide with moments into a metal.", "r²SCAN can give a metal moments that are too large, or that the real one lacks, and can choose the wrong order."], "caution": "The crystal's structure or ground state is in some doubt; see the notes after the results.", "structure": {"cell": {"a": 12.768, "b": 7.258, "c": 7.372, "beta": 125.19}, "sites": [["K", "4i", 0.4354, 0, 0.6952], ["Hg", "2a", 0, 0, 0], ["Zn", "2c", 0, 0, 0.5], ["Zn", "4e", 0.25, 0.25, 0], ["F", "4i", 0.0912, 0, 0.3382], ["F", "4i", 0.2872, 0, 0.1059], ["F", "8j", 0.1144, 0.1922, 0.6865], ["F", "8j", 0.1158, 0.2618, 0.0547]], "relaxed_in": "r²SCAN", "starting_structure": "a calculated one from the Alexandria database"}, "values": {"mean_charges_e": {"K": 0.93, "Hg": 1.56, "Zn": 1.63, "F": -0.69}, "charges_of_unlike_sites_e": {"F1": -0.63, "F2": -0.72, "F3": -0.72, "F4": -0.69}, "mean_basin_volumes_Å3": {"K": 22.5, "Hg": 16.4, "Zn": 7.8, "F": 15.1}}, "ground_state": {"method": "r²SCAN", "program": "our DFT code", "energy_above_hull_meV_per_atom": 47, "magnetic_order": "ferromagnetic", "kind_of_order_is_decided_in_this_method": false}, "notes_on_the_results": {"notes": ["The basins leave out 5% of the cell, where the density is under 0.001 electrons per bohr³.", "The remaining notes are on the crystal's structure and ground state.", "The crystal's relaxation began in space group R-3m with 18 atoms in the primitive cell, and didn't keep that symmetry.", "The magnetic order is undecided, since the lowest states are too close to rank with confidence.", "The ground state's Fermi level lies about 0.5 eV below a gap of about 3.6 eV, with 2 holes between them for every 18 atoms."]}, "run_times": {"this_property": ["Our DFT code, r²SCAN single point with Bader charges (72 atoms, 128 k-points, spin-polarised): 31 min on 16 vCPUs (Intel Xeon)."]}}